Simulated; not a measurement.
{"formula": "Cu2MoO4", "space_group": "Fddd", "property": "band gap", "method": {"name": "HSE06, without phonons or spin–orbit coupling, but for the values that name the coupling", "program": "dft", "known_error": "In our tests on 25 oxides of early transition metals to which it gave 2 to 4 eV, HSE06 missed the measured gap, mostly an edge of absorption, by 0.4 eV on average, and was usually too wide."}, "notes": ["HSE06's band edges were sought on its k-mesh, at points where the ground state's bands lie at or near their edges, and where its own levels pointed to a narrower gap. So a place that symmetry doesn't fix is usually taken from those bands, and is only rough.", "Coordinates of k are in the reciprocal axes of the conventional cell.", "The remaining notes are on the crystal's structure and ground state.", "r²SCAN binds monovalent Cu in oxides too weakly against divalent Cu and the metal, by about 0.1 eV for each Cu atom in our test against measurement. So it makes Cu₂O unstable against CuO and Cu, though the real one is stable."], "caution": "The crystal's structure or ground state is in some doubt; see the notes after the results.", "structure": {"origin_choice": 2, "cell": {"a": 4.8, "b": 10.889, "c": 16.942}, "sites": [["Cu", "16g", 0.125, 0.125, 0.4915], ["Mo", "8a", 0.125, 0.125, 0.125], ["O", "32h", 0.093, 0.2829, 0.4374]], "relaxed_in": "r²SCAN", "starting_structure": "a calculated one from the Open Quantum Materials Database"}, "values": {"band_gap_eV": 2.06, "gap_type": "indirect", "valence_top_at": "near k = (0.46, 0.44, 1)", "conduction_bottom_at": "Γ", "least_direct_gap_eV": 2.17, "least_direct_gap_at": "Γ", "band_gap_with_spin_orbit_eV": 2.03}, "ground_state": {"method": "r²SCAN", "program": "dft", "energy_above_hull_meV_per_atom": 94, "band_gap_eV": 0.97, "magnetic_order": "none"}, "notes_on_the_results": {"notes": ["The gap with spin–orbit coupling is HSE06's, less the 0.03 eV that the coupling takes from the gap in r²SCAN on this structure.", "The remaining notes are on the crystal's structure and ground state.", "The crystal's relaxation moved far from the starting structure."]}, "run_times": {"this_property": ["HSE06 single point with band energies (14 atoms, 81 k-points, bands at 6 k-points): 2.2 min on 16 vCPUs (Intel Xeon).", "r²SCAN+SOC single point with band energies (14 atoms, 81 k-points, with a search for the band edges): 3.8 min on 16 vCPUs (AMD EPYC).", "Together these used 96 vCPU-minutes.", "Of these, the runs added for a study of the band edges with spin–orbit coupling used 60 vCPU-minutes."]}}